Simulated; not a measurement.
{"formula": "CaMn5P3", "space_group": "Cmcm", "property": "Bader charges", "method": {"name": "r²SCAN, with Bader's analysis of the density", "program": "our DFT code", "known_error": "In our tests on over 100 crystals, our DFT code's and VASP's mean charges of an element differed by 0.01 e in the median, and by about 0.3 e at most, in perchlorates, where our DFT code's match a calculation with all the electrons."}, "notes": ["Sites are numbered by element in the order of the structure's list, and are given only where an element's atoms differ by 0.05 e or more.", "A Bader charge is not an oxidation state: in a salt it's usually smaller, and in an alloy it also counts how the atoms share the space.", "Our own script averages the atoms' charges, and gives any maximum of the density on a bond between two like atoms of a non-metal or metalloid to those atoms.", "Electrons between the atoms, as in an electride, count as an atom's unless the density has a maximum there.", "The remaining notes are on the crystal's structure and ground state.", "A non-collinear magnetic order, of which none was calculated, may be lower.", "r²SCAN can give a metal moments that are too large, or that the real one lacks, and can choose the wrong order.", "r²SCAN's large moments on Mn made several metals' volumes over 5% too large in our tests."], "caution": "The crystal's structure or ground state is in some doubt; see the notes after the results.", "values": {"mean_charges_e": {"Ca": 1.44, "Mn": 0.55, "P": -1.4}, "charges_of_unlike_sites_e": {"P1": -1.36, "P2": -1.42}, "mean_basin_volumes_Å3": {"Ca": 13.8, "Mn": 12.1, "P": 21.0}}, "structure": {"cell": {"a": 3.751, "b": 12.588, "c": 11.638}, "sites": [["Ca", "4c", 0, 0.1707, 0.25], ["Mn", "4a", 0, 0, 0], ["Mn", "8f", 0, 0.1953, 0.5587], ["Mn", "8f", 0, 0.4456, 0.1435], ["P", "4c", 0, 0.8719, 0.25], ["P", "8f", 0, 0.3803, 0.5547]], "relaxed_in": "r²SCAN", "starting_structure": "a calculated one from the Alexandria database"}, "ground_state": {"method": "r²SCAN", "program": "our DFT code", "energy_above_hull_meV_per_atom": 89, "magnetic_order": "ferrimagnetic", "kind_of_order_is_decided_in_this_method": false}, "notes_on_the_results": {"notes": ["The remaining notes are on the crystal's structure and ground state.", "The magnetic order is undecided, since the lowest states are too close to rank with confidence.", "In its magnetic order, a distortion shifts atoms by up to 0.06 Å, which is averaged out in the structure that is given."]}, "run_times": {"this_property": ["Our DFT code, r²SCAN single point with Bader charges (18 atoms, 324 k-points, spin-polarised): 2.9 min on 16 vCPUs (Intel Xeon)."]}}